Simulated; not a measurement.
{"formula": "Mo2C", "space_group": "Pbcn", "property": "thermal expansion", "method": {"name": "the quasi-harmonic approximation to first order (Grüneisen's relation), by finite displacements in r²SCAN", "program": "The DFT code for the forces and stresses, with our own scripts for the phonons and their sums", "known_error": "In our test of r²SCAN on 24 metals, mostly elements, the mean coefficient near 300 K was typically 10% from the measured one, and nine in ten were within 27%, while along an axis r²SCAN and PBEsol differed by up to 7 × 10⁻⁶/K in seven metals, and by 17 in a layered one."}, "notes": ["The phonons are frozen waves at one special wavevector, in a supercell of 24 atoms, with the crystal pulled and pushed by up to 0.8%.", "The modes and the stiffness are kept as at 0 K, so above 300 K a real crystal's coefficient usually rises further than these do.", "The full quasi-harmonic approximation, which lets the crystal soften as it swells and here, as a simplification, takes each frequency as a straight line in the strain, is no surer than the first order.", "In our test, a finer set of wavevectors typically moved the Grüneisen parameter of a group of modes by under 0.1, but by up to 0.4, and its mean frequency by up to 6%.", "The listed modes are at the volume of 0 K, and their Grüneisen parameters are for pressure from all sides. A single mode's is less sure than a group's, above all at a low frequency.", "In a metal the axes are much less sure than their mean.", "Left out are defects, melting and other changes of phase, and any anharmonicity beyond the modes' shift with strain.", "A mean coefficient is over the directions, and at one temperature unless a range is named. The bulk moduli are Reuss's bound. Those at 0 and 300 K are the static lattice's at those temperatures' volumes, so they have only the softening that comes from swelling. The modes are grouped by frequency, and their Grüneisen parameters are weighted by heat capacity. Those, the thermal pressures and any compliances are at the volume of 0 K with zero-point motion, and the mean coefficient is the thermal pressure over three times the modulus there.", "Wavevectors q are in the reciprocal axes of the conventional cell."], "values": {"mean_linear_expansion_at_300_K_1e-6_per_K": 5.2, "expansion_by_axis_at_300_K_1e-6_per_K": {"a": 8.0, "b": 2.9, "c": 4.6}, "thermal_pressure_by_axis_at_300_K_MPa_per_K": {"a": 5.5, "b": 4.0, "c": 4.7}, "compliances_at_0_K_per_TPa": {"S11": 3.2, "S22": 2.67, "S33": 2.67, "S12": -1.07, "S13": -1.11, "S23": -0.44}, "mean_linear_expansion_by_temperature_1e-6_per_K": {"100 K": 2.6, "200 K": 4.3, "300 K": 5.2, "400 K": 5.7, "500 K": 6.0, "700 K": 6.3, "1000 K": 6.5, "1300 K": 6.6}, "mean_linear_expansion_from_300_to_1000_K_1e-6_per_K": 6.1, "fully_quasi_harmonic_expansion_at_300_K_1e-6_per_K": 5.3, "electrons_part_of_expansion_1e-6_per_K": 0.1, "mean_gruneisen_parameter_at_300_K": 1.76, "mean_frequency_by_third_of_the_modes_cm-1": {"lowest": 146, "middle": 214, "highest": 631}, "gruneisen_parameter_by_third_of_the_modes": {"lowest": 1.6, "middle": 2.1, "highest": 1.7}, "part_of_mean_expansion_by_third_of_the_modes_1e-6_per_K": {"lowest": 1.8, "middle": 2.3, "highest": 1.0}, "thermal_pressure_at_300_K_MPa_per_K": 4.7, "zero_point_swelling_percent_of_volume": 0.45, "volume_at_300_K_Å3_per_atom": 12.5, "density_at_300_K_g_per_cm3": 9.03, "static_bulk_modulus_GPa": 307, "bulk_modulus_at_0_K_GPa": 302, "bulk_modulus_at_300_K_GPa": 299, "heat_capacity_at_constant_pressure_at_300_K_J_per_K_mol_atoms": 20.2, "specific_heat_at_300_K_J_per_g_K": 0.297, "electrons_part_of_heat_capacity_J_per_K_mol_atoms": 0.4, "calculated_wavevectors": [{"at": "q = (1/2, 0, 1/2)", "modes_as_cm-1_and_gruneisen_parameter": [[127, 1.8], [127, 1.8], [127, 1.8], [127, 1.8], [140, 1.2], [140, 1.2], [140, 1.2], [140, 1.2], [169, 1.6], [169, 1.6], [169, 1.6], [169, 1.6], [181, 2.34], [181, 2.34], [181, 2.34], [181, 2.34], [195, 1.98], [195, 1.98], [195, 1.98], [195, 1.98], [265, 1.84], [265, 1.84], [265, 1.84], [265, 1.84], [597, 1.8], [597, 1.8], [597, 1.8], [597, 1.8], [636, 1.72], [636, 1.72], [636, 1.72], [636, 1.72], [660, 1.49], [660, 1.49], [660, 1.49], [660, 1.49]]}]}, "measured": ["The measured bulk modulus is 307 GPa, by high-pressure x-ray diffraction (Haines et al., Journal of Physics Condensed Matter, 2001).", "Measured: density 9.18 g/cm³ (β, orthorhombic).", "Measured: density 8.9 g/cm³ (α).", "Measured on Mo2C (phase not stated): heat capacity 60.18 J/(mol K) (298.15 K).", "Measured on Mo2C (phase not stated): heat capacity 14.1 cal/(mol K), or 19.66 J/(K·mol of atoms) (298 K).", "Measured on Mo2C (phase not stated): heat capacity 60.2 J/(mol K) (298.15 K).", "Measured: linear thermal expansion coefficient 7.8 10⁻⁶/K (β, orthorhombic).", "Measured: linear thermal expansion coefficient 8 10⁻⁶/K (orthorhombic)."], "structure": {"cell": {"a": 4.721, "b": 6.053, "c": 5.211}, "sites": [["Mo", "8d", 0.2456, 0.1223, 0.0797], ["C", "4c", 0, 0.3778, 0.25]], "relaxed_in": "r²SCAN", "starting_structure": "a calculated one from the Materials Project"}, "ground_state": {"method": "r²SCAN", "program": "dft", "energy_above_hull_meV_per_atom": 0, "magnetic_order": "none"}, "notes_on_the_results": {"notes": ["The wavevectors were chosen by the learned potentials PET-OMAD and PET-MAD, which give 5.7 and 6.1 × 10⁻⁶/K for the mean coefficient, on structures that the potentials relaxed and DFT didn't. In our tests such a set typically missed a denser one's mean coefficient by 1%, and one time in ten by 4%, and an axis by three times as much.", "No mode at these wavevectors has a negative Grüneisen parameter.", "In DFT the crystal has no imaginary mode at the wavevectors that were calculated for these numbers, near the volume that zero-point motion gives it. The electrons are smeared by 0.25 eV, which can hide an instability that comes from states near the Fermi level. The crystal is stable throughout the zone in the learned potentials PET-OMAD, PET-MAD and PET-OMat, on structures that the potentials relaxed and DFT didn't.", "A separate calculation of its harmonic spectrum, by frozen waves, found no imaginary mode at its own wavevectors."]}, "run_times": {"this_property": ["The learned potential PET-OMAD, relaxation, and quasi-harmonic phonons in supercells (12-atom unit cell): 2.2 min on 4 vCPUs (AMD EPYC).", "The learned potential PET-MAD, relaxation, and quasi-harmonic phonons in supercells (12-atom unit cell): 2.6 min on 4 vCPUs (AMD EPYC).", "The learned potential PET-OMat, relaxation, and quasi-harmonic phonons in supercells (12-atom unit cell): 2.2 min on 4 vCPUs (AMD EPYC).", "r²SCAN single point, 24 runs (12 atoms, 420 k-points): 13 to 24 s each on 4 vCPUs (AMD EPYC), summing to 7.5 min.", "r²SCAN single point, 30 runs (24 atoms, 90 k-points): 22 to 29 s each on 16 vCPUs (AMD EPYC), summing to 12 min.", "Together these used 4.2 vCPU-hours."]}}